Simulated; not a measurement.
{"material": "IrO₂ on c-BN(001)", "family": "contacts to nitride semiconductors", "design": {"semiconductor": "c-BN", "face": "(001)", "contact": "IrO2"}, "name": "IrO₂ on c-BN(001)", "semiconductor": "c-BN", "semiconductor_face": "(001)", "contact": "IrO2", "contact_structure": "rutile type", "contact_space_group": "P4_2/mnm", "spin": "none, so any magnetic order is left out", "terminating_element": null, "segregated_element": null, "method": "Periodic cells of alternating semiconductor and contact, each with two interfaces and its own orientation of the contact, which takes the strain. The learned potential PET-MAD chose each cell's endings and arrangement. Our DFT code then relaxed all but the semiconductor's middle in r²SCAN (PAW, 480 eV). A barrier joins r²SCAN's Fermi level to the bulk's HSE06 band edges through the electrostatic potential in that middle, with spin–orbit coupling in the valence edge. It and the interface energy are means of the cell's two interfaces. The interface energy is against the bulk semiconductor and the strained contact, whose strain energy is the learned potential's, at the chemical potentials given, which are in the middle of any range that is left free, and against the pure element for any added atoms. That with no reservoir has each cell at the potentials that favour it least, of those that the two crystals allow. A relaxation has settled once its forces are under 0.12 eV/Å and the next step promises under 0.03 eV, or once they are under 0.35 eV/Å and two steps have gained under 0.03 eV.", "check_against_measurements": {"summary": "This method failed its comparison with measurements on such contacts. Against published electron barriers of 13 contacts on GaN and AlN, it was 1.16 eV off (root mean square), though studies of n-type and p-type layers differ by more than that among themselves. Within one study, the difference between two contacts was 1.00 eV off, which is worse than the 0.42 eV of predicting none. AlGaN₂, BN, most compounds and interface energies are unchecked. That comparison came before the search was made to favour stoichiometric faces, and a rerun of most of its cases was still worse than predicting none. The calculated gaps of GaN and AlN are 3.15 and 5.61 eV, against a measured 3.43 (Liu et al., MRS Proceedings) and 6.02 (Physical Review B 82, 075208, 2010). So these values are this method's, and aren't known to be a real contact's.", "properties": {}}, "notes": ["every interface is clean and at 0 K; the search lets the outer 3 to 4 Å of each crystal mix, which for a reactive metal can take up most or all of the contact, as that may be only 11 Å thick", "the search is short and can miss the lowest arrangement, and the barriers have no image lowering or band bending", "the k-mesh is shifted to leave out the zone's centre, so states at a band's very edge aren't sampled; a negative barrier means that the Fermi level lies in the band, and its size is rough", "VASP supplied the band edges' small steps from the k-mesh to the true extrema, and the spin–orbit shift", "in choosing the cells, any more or less N than a stoichiometric face has was priced at whichever end of the semiconductor's range of chemical potentials favours it least"], "caution": "Some of these results are doubtful; see the notes after them.", "electron_barrier_eV": 3.09, "hole_barrier_eV": 2.69, "hse06_band_gap_eV": 5.78, "interface_energy_J_per_m2": -1.37, "interface_energy_with_no_reservoir_J_per_m2": 1.12, "values_are": "means over the cells", "cells_without_a_result": 0, "barrier_standard_error_eV": 1.07, "barrier_standard_error_is": "from the difference between a cell's two interfaces", "chemical_potentials_against_the_elements_eV": {"B": -1.32, "N": -1.32, "Ir": -1.42, "O": -0.71}, "cells": [{"contact_face": "(100)", "contact_strains_percent": [-1.1, -6.9], "area_angstrom2": 39.2, "formula": "B60Ir15N54O36", "electron_barrier_eV": 3.09, "hole_barrier_eV": 2.69, "interface_energy_J_per_m2": -1.37, "rough_electron_barriers_at_the_semiconductors_upper_and_lower_faces_from_the_field_in_its_middle_eV": [4.16, 2.02], "k_mesh": [6, 4, 1], "largest_force_eV_per_angstrom": 0.318, "relaxation_settled": true, "thickest_mixed_layer_angstrom": 0.0, "contact_atoms": 51, "contact_atoms_over_3.6_angstrom_from_the_semiconductors": 28, "structure_from_the_learned_potential": {"lattice_angstrom": [[5.11, 0.0, 0.0], [0.0, 7.665, 0.0], [-0.416, -3.822, 30.786]], "species": ["O", "O", "O", "O", "O", "O", "Ir", "Ir", "Ir", "O", "O", "O", "O", "O", "O", "B", "B", "B", "B", "B", "B", "N", "N", "N", "N", "N", "N", "B", "B", "B", "B", "B", "B", "N", "N", "N", "N", "N", "N", "B", "B", "B", "B", "B", "B", "N", "N", "N", "N", "N", "N", "B", "B", "B", "B", "B", "B", "N", "N", "N", "N", "N", "N", "B", "B", "B", "B", "B", "B", "N", "N", "N", "N", "N", "N", "B", "B", "B", "B", "B", "B", "N", "N", "N", "N", "N", "N", "B", "B", "B", "B", "B", "B", "N", "N", "N", "N", "N", "N", "B", "B", "B", "B", "B", "B", "N", "N", "N", "N", "N", "N", "B", "B", "B", "B", "B", "B", "N", "N", "N", "N", "N", "N", "B", "B", "B", "B", "B", "B", "O", "O", "O", "O", "O", "O", "Ir", "Ir", "Ir", "O", "O", "O", "O", "O", "O", "Ir", "Ir", "Ir", "O", "O", "O", "O", "O", "O", "Ir", "Ir", "Ir", "O", "O", "O", "O", "O", "O", "Ir", "Ir", "Ir"], "cartesian_positions_angstrom": [[3.698, 4.665, -13.036], [1.875, 7.156, -12.941], [0.252, 2.122, -12.937], [2.754, 2.007, -12.439], [4.415, 7.212, -12.408], [1.166, 4.676, -12.282], [4.637, 5.506, -11.568], [1.307, 2.898, -11.462], [2.885, 0.283, -11.447], [1.408, 1.208, -10.273], [3.928, 1.345, -10.149], [5.084, 3.827, -9.89], [2.488, 3.786, -9.844], [2.614, 6.458, -9.844], [0.03, 6.474, -9.813], [3.797, 3.796, -9.088], [1.301, 6.417, -9.058], [1.269, 3.86, -9.018], [3.852, 6.411, -9.003], [1.305, 1.272, -8.944], [3.86, 1.278, -8.861], [3.827, 5.102, -8.148], [1.247, 2.545, -8.14], [1.285, 5.129, -8.133], [1.287, 0.024, -8.118], [3.837, 2.559, -8.089], [3.843, 0.006, -8.068], [5.109, 5.114, -7.226], [2.559, 5.112, -7.221], [5.113, 2.559, -7.173], [2.553, 2.56, -7.184], [0.012, 0.003, -7.166], [2.558, 7.675, -7.167], [0.006, 6.383, -6.318], [0.004, 3.841, -6.321], [2.546, 3.839, -6.321], [2.554, 6.387, -6.321], [0.005, 1.28, -6.303], [2.556, 1.289, -6.301], [1.282, 6.387, -5.405], [3.834, 6.388, -5.405], [3.832, 3.84, -5.407], [1.276, 3.842, -5.402], [3.838, 1.286, -5.394], [1.28, 1.28, -5.392], [3.836, 5.114, -4.514], [3.829, 2.562, -4.511], [3.834, 0.005, -4.513], [1.284, 5.116, -4.513], [1.276, 2.561, -4.514], [1.279, 7.664, -4.513], [2.555, -0.002, -3.604], [2.552, 2.557, -3.603], [2.561, 5.11, -3.604], [5.115, -0.002, -3.605], [5.11, 2.558, -3.605], [5.116, 5.109, -3.606], [2.555, 1.278, -2.71], [2.555, 3.832, -2.71], [2.555, 6.387, -2.71], [5.11, 1.278, -2.71], [5.11, 3.832, -2.71], [5.11, 6.387, -2.71], [3.832, 6.387, -1.807], [3.832, 1.278, -1.807], [3.832, 3.832, -1.807], [1.278, 6.387, -1.807], [1.278, 1.278, -1.807], [1.278, 3.832, -1.807], [3.832, 7.665, -0.903], [3.832, 2.555, -0.903], [3.832, 5.11, -0.903], [1.278, 7.665, -0.903], [1.278, 2.555, -0.903], [1.278, 5.11, -0.903], [0.0, 5.11, 0.0], [0.0, 0.0, 0.0], [0.0, 2.555, 0.0], [2.555, 5.11, 0.0], [2.555, 0.0, 0.0], [2.555, 2.555, 0.0], [0.0, 6.387, 0.903], [0.0, 1.278, 0.903], [0.0, 3.832, 0.903], [2.555, 6.387, 0.903], [2.555, 1.278, 0.903], [2.555, 3.832, 0.903], [1.278, 3.832, 1.807], [1.278, 6.387, 1.807], [1.278, 1.278, 1.807], [3.832, 3.832, 1.807], [3.832, 6.387, 1.807], [3.832, 1.278, 1.807], [1.278, 5.11, 2.71], [1.278, 7.665, 2.71], [1.278, 2.555, 2.71], [3.832, 5.11, 2.71], [3.832, 7.665, 2.71], [3.832, 2.555, 2.71], [2.556, 2.551, 3.609], [2.557, 5.109, 3.611], [2.557, 0.001, 3.602], [0.001, 2.556, 3.612], [0.001, 5.112, 3.612], [-0.0, 0.003, 3.608], [2.556, 3.828, 4.507], [-0.0, 3.833, 4.514], [2.558, 1.269, 4.505], [0.004, 1.274, 4.514], [-0.001, 6.395, 4.514], [2.553, 6.396, 4.506], [3.833, 1.274, 5.407], [1.283, 3.826, 5.402], [3.829, 3.833, 5.408], [1.288, 1.272, 5.408], [3.828, 6.391, 5.41], [1.28, 6.389, 5.413], [1.271, 5.11, 6.288], [3.839, 2.548, 6.3], [1.29, 2.538, 6.296], [3.814, 5.119, 6.301], [3.837, -0.001, 6.324], [1.294, 0.008, 6.333], [2.526, 5.131, 7.191], [2.565, 2.522, 7.201], [0.004, 0.005, 7.208], [0.028, 2.6, 7.216], [5.095, 5.061, 7.22], [2.581, 7.648, 7.273], [2.486, 3.818, 7.947], [5.102, 3.832, 7.96], [5.082, 6.389, 7.997], [0.073, 1.281, 8.035], [2.526, 6.362, 8.068], [2.63, 1.284, 8.076], [3.998, 1.714, 9.721], [0.855, 6.774, 9.786], [2.698, 4.139, 9.903], [0.937, 4.932, 10.509], [4.285, 7.393, 10.523], [2.491, 2.35, 10.651], [-0.013, 2.362, 11.259], [1.752, 7.462, 11.367], [3.45, 4.877, 11.485], [3.389, 6.732, 12.176], [5.113, 4.183, 12.158], [1.598, 1.596, 12.187], [1.579, 3.408, 13.002], [3.248, 0.875, 13.005], [5.009, 5.97, 13.014], [2.439, 5.988, 13.729], [4.147, 3.414, 13.7], [0.69, 0.839, 13.714], [2.528, 4.169, 14.544], [4.21, 1.614, 14.552], [0.819, 6.72, 14.562], [0.936, 4.927, 15.422], [2.596, 2.367, 15.384], [4.327, 7.486, 15.412], [3.497, 4.945, 16.046], [0.049, 2.375, 16.085], [1.784, 7.48, 16.064], [3.379, 6.722, 16.925], [5.063, 4.175, 16.93], [1.654, 1.605, 16.922]]}, "structure_relaxed_in_r2scan": {"lattice_angstrom": [[5.11, 0.0, 0.0], [0.0, 7.665, 0.0], [-0.384, -3.805, 30.801]], "species": ["O", "O", "O", "O", "O", "O", "Ir", "Ir", "Ir", "O", "O", "O", "O", "O", "O", "B", "B", "B", "B", "B", "B", "N", "N", "N", "N", "N", "N", "B", "B", "B", "B", "B", "B", "N", "N", "N", "N", "N", "N", "B", "B", "B", "B", "B", "B", "N", "N", "N", "N", "N", "N", "B", "B", "B", "B", "B", "B", "N", "N", "N", "N", "N", "N", "B", "B", "B", "B", "B", "B", "N", "N", "N", "N", "N", "N", "B", "B", "B", "B", "B", "B", "N", "N", "N", "N", "N", "N", "B", "B", "B", "B", "B", "B", "N", "N", "N", "N", "N", "N", "B", "B", "B", "B", "B", "B", "N", "N", "N", "N", "N", "N", "B", "B", "B", "B", "B", "B", "N", "N", "N", "N", "N", "N", "B", "B", "B", "B", "B", "B", "O", "O", "O", "O", "O", "O", "Ir", "Ir", "Ir", "O", "O", "O", "O", "O", "O", "Ir", "Ir", "Ir", "O", "O", "O", "O", "O", "O", "Ir", "Ir", "Ir", "O", "O", "O", "O", "O", "O", "Ir", "Ir", "Ir"], "cartesian_positions_angstrom": [[3.675, 4.611, -13.045], [1.844, 7.135, -12.95], [0.217, 2.072, -12.946], [2.72, 2.004, -12.468], [4.375, 7.181, -12.438], [1.202, 4.715, -12.24], [4.604, 5.467, -11.567], [1.281, 2.894, -11.479], [2.854, 0.283, -11.464], [1.386, 1.204, -10.304], [3.884, 1.371, -10.185], [5.076, 3.824, -9.892], [2.48, 3.781, -9.848], [2.618, 6.441, -9.865], [0.035, 6.458, -9.809], [3.783, 3.794, -9.104], [1.308, 6.402, -9.08], [1.266, 3.852, -9.04], [3.856, 6.407, -9.034], [1.299, 1.264, -8.975], [3.844, 1.281, -8.904], [3.824, 5.103, -8.162], [1.246, 2.544, -8.144], [1.287, 5.119, -8.149], [1.302, 0.007, -8.132], [3.824, 2.555, -8.106], [3.84, 0.006, -8.095], [5.109, 5.106, -7.253], [2.556, 5.098, -7.242], [5.096, 2.561, -7.205], [2.549, 2.55, -7.206], [0.008, 0.008, -7.2], [2.567, 7.667, -7.189], [0.0, 6.386, -6.333], [0.001, 3.835, -6.325], [2.548, 3.823, -6.324], [2.556, 6.38, -6.328], [-0.001, 1.284, -6.309], [2.552, 1.28, -6.305], [1.277, 6.382, -5.419], [3.833, 6.383, -5.415], [3.831, 3.83, -5.412], [1.274, 3.835, -5.411], [3.832, 1.278, -5.398], [1.274, 1.281, -5.401], [3.832, 5.108, -4.517], [3.834, 2.554, -4.509], [3.831, -0.004, -4.515], [1.274, 5.112, -4.519], [1.276, 2.556, -4.511], [1.275, 7.662, -4.518], [2.552, -0.001, -3.606], [2.553, 2.557, -3.603], [2.551, 5.11, -3.608], [5.108, -0.001, -3.604], [5.112, 2.558, -3.601], [5.11, 5.11, -3.605], [2.555, 1.278, -2.71], [2.555, 3.832, -2.71], [2.555, 6.387, -2.71], [5.11, 1.278, -2.71], [5.11, 3.832, -2.71], [5.11, 6.387, -2.71], [3.832, 6.387, -1.807], [3.832, 1.278, -1.807], [3.832, 3.832, -1.807], [1.278, 6.387, -1.807], [1.278, 1.278, -1.807], [1.278, 3.832, -1.807], [3.832, 7.665, -0.903], [3.832, 2.555, -0.903], [3.832, 5.11, -0.903], [1.278, 7.665, -0.903], [1.278, 2.555, -0.903], [1.278, 5.11, -0.903], [0.0, 5.11, 0.0], [0.0, 0.0, 0.0], [0.0, 2.555, 0.0], [2.555, 5.11, 0.0], [2.555, 0.0, 0.0], [2.555, 2.555, 0.0], [0.0, 6.387, 0.903], [0.0, 1.278, 0.903], [0.0, 3.832, 0.903], [2.555, 6.387, 0.903], [2.555, 1.278, 0.903], [2.555, 3.832, 0.903], [1.278, 3.832, 1.807], [1.278, 6.387, 1.807], [1.278, 1.278, 1.807], [3.832, 3.832, 1.807], [3.832, 6.387, 1.807], [3.832, 1.278, 1.807], [1.278, 5.11, 2.71], [1.278, 7.665, 2.71], [1.278, 2.555, 2.71], [3.832, 5.11, 2.71], [3.832, 7.665, 2.71], [3.832, 2.555, 2.71], [2.555, 2.556, 3.62], [2.555, 5.114, 3.618], [2.555, 0.002, 3.624], [-0.0, 2.554, 3.623], [-0.0, 5.114, 3.625], [-0.001, 0.003, 3.618], [2.561, 3.837, 4.511], [-0.001, 3.833, 4.52], [2.557, 1.278, 4.518], [-0.001, 1.272, 4.517], [-0.003, 6.398, 4.518], [2.548, 6.391, 4.52], [3.833, 1.281, 5.428], [1.286, 3.834, 5.424], [3.828, 3.832, 5.434], [1.279, 1.283, 5.427], [3.826, 6.389, 5.432], [1.271, 6.391, 5.433], [1.264, 5.12, 6.312], [3.849, 2.546, 6.323], [1.302, 2.546, 6.32], [3.81, 5.121, 6.326], [3.821, 0.003, 6.336], [1.278, 0.013, 6.342], [2.517, 5.14, 7.216], [2.578, 2.536, 7.221], [-0.012, -0.001, 7.225], [0.034, 2.612, 7.238], [5.091, 5.061, 7.24], [2.563, 7.651, 7.29], [2.504, 3.827, 7.966], [5.118, 3.839, 7.99], [5.053, 6.384, 8.018], [0.061, 1.284, 8.044], [2.503, 6.37, 8.101], [2.629, 1.289, 8.086], [4.012, 1.702, 9.716], [0.84, 6.775, 9.773], [2.696, 4.087, 9.918], [0.96, 4.944, 10.523], [4.29, 7.37, 10.527], [2.548, 2.332, 10.698], [0.036, 2.356, 11.219], [1.768, 7.45, 11.332], [3.472, 4.888, 11.437], [3.39, 6.724, 12.161], [5.114, 4.171, 12.134], [1.603, 1.574, 12.18], [1.575, 3.387, 13.001], [3.261, 0.848, 13.0], [4.985, 5.94, 13.024], [2.444, 5.957, 13.707], [4.153, 3.384, 13.687], [0.695, 0.802, 13.698], [2.542, 4.152, 14.535], [4.228, 1.591, 14.549], [0.834, 6.695, 14.557], [0.967, 4.912, 15.431], [2.638, 2.367, 15.394], [4.37, 7.483, 15.431], [3.518, 4.926, 16.038], [0.086, 2.36, 16.055], [1.802, 7.484, 16.051], [3.387, 6.702, 16.909], [5.072, 4.149, 16.918], [1.673, 1.598, 16.92]]}}], "notes_on_the_results": {"notes": ["a negative interface energy may mean that the two crystals gain by reacting, or may come from where a free chemical potential was put in its range. The barrier is that of the arrangements found, and another search could give a different one", "the search could add or remove atoms at the chemical potentials given, as if from a reservoir, and the interface energy includes what that gained; had the two crystals been their only source, with pure elements left over, the same cells would give 1.12 J/m², or less if those elements reacted in turn"]}, "run_times": ["structure search with the learned potential PET-MAD (165 atoms): 1,110 s on 16 vCPUs (AMD EPYC).", "r²SCAN relaxation in our DFT code (165 atoms): 275 s on 16 vCPUs (Intel Xeon).", "r²SCAN single point in our DFT code (165 atoms): 550 s on 16 vCPUs (AMD EPYC)."]}